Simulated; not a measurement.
{"formula": "Cs2AgCl3", "space_group": "Pnma", "property": "relaxed structure and formation energy", "method": {"name": "r²SCAN+rVV10", "program": "dft", "known_error": "On compounds with a large volume per atom in our tests, it missed measured formation enthalpies by 0.06 eV per atom and volumes by 1.7% on average. Its competing phases and elements may have used any of our builds. Put on one zero, their energies agreed within 0.13 meV per atom in nine of ten, but about one magnetic run in fifty ended in another state."}, "notes": ["A learned potential took the relaxation's first steps, and DFT finished it. No distortion of lower symmetry was looked for, except any that an order of spins or orbitals brings, so the crystal may be unstable against one.", "The hull is built from a list of measured and predicted phases of these elements, in the same method. Most of those were relaxed by a learned potential and then loosely by DFT, which in a few left the potential's cell as it was.", "In our tests the cohesive energies of 22 transition metals missed by 0.4 eV per atom on average, and a compound carries its elements' errors in proportion.", "A label such as Cs1 counts that element's sites, in the structure's order.", "The formation energy is relative to bcc Cs, fcc Ag and Cl₂ molecules.", "Our list of phases has no other structure of this formula, so none was compared.", "r²SCAN+rVV10 puts Cu's and Ag's filled d levels too high, so such a compound's gap is typically 1 to 2 eV too narrow, and can close."], "values": {"formation_energy_eV_per_atom": -1.786, "energy_above_hull_meV_per_atom": 6, "cohesive_energy_eV_per_atom": 3.23, "band_gap_eV": 3.55, "gap_is_direct": true, "least_direct_gap_eV": 3.55, "density_g_per_cm3": 3.94, "volume_Å3_per_atom": 33.68, "magnetic_order": "none", "dimensions_of_bonding": 3, "is_polar": false, "nearest_neighbours_Å": {"Ag–Cl": 2.57, "Cs–Cl": 3.44}, "neighbours": {"Cs1": "7 Cl at 3.44 to 3.49 Å", "Cs2": "7 Cl (1 at 3.45, 4 at 3.48 and 2 at 3.52 Å)", "Ag": "4 Cl (1 at 2.57, 1 at 2.59 and 2 at 2.60 Å) [AgCl₄ tetrahedron, angles 107 to 120°]", "Cl1": "1 Ag at 2.57 Å and 5 Cs (2 at 3.44, 1 at 3.45 and 2 at 3.48 Å)", "Cl2": "2 Ag at 2.60 Å (120° apart) and 4 Cs (1 at 3.48, 1 at 3.49 and 2 at 3.52 Å)", "Cl3": "1 Ag at 2.59 Å and 5 Cs (1 at 3.45, 2 at 3.46 and 2 at 3.48 Å)"}, "shortest_distances_of_other_pairs_Å": {"Cs–Ag": 3.86}, "lowest_mixture_of_other_formulas": [{"formula": "CsAgCl2", "space_group": "Cmcm", "share_of_atoms": 0.667, "formation_energy_eV_per_atom": -1.518, "structure_is_from": "the Materials Project"}, {"formula": "CsCl", "space_group": "Pm-3m", "share_of_atoms": 0.333, "formation_energy_eV_per_atom": -2.341, "structure_is_from": "the Materials Project"}], "energy_above_that_mixture_meV_per_atom": 6}, "measured": ["Measured at an unlisted temperature: a = 13.190 Å, b = 4.570 Å and c = 13.740 Å (Brink and MacGillavry, Acta Crystallographica, 1949; COD 2310063). The relaxed volume is 2.4% smaller. In the measured cell, the relaxed fractional coordinates put every atom within 0.10 Å of its measured place.", "Measured: volume 34.51 Å³/atom (diffraction)."], "structure": {"cell": {"a": 13.087, "b": 4.513, "c": 13.685}, "sites": [["Cs", "4c", 0.0127, 0.25, 0.173], ["Cs", "4c", 0.1732, 0.25, 0.5188], ["Ag", "4c", 0.2544, 0.25, 0.8005], ["Cl", "4c", 0.137, 0.25, 0.951], ["Cl", "4c", 0.2765, 0.25, 0.2106], ["Cl", "4c", 0.4421, 0.25, 0.8595]], "relaxed_in": "r²SCAN+rVV10", "before_relaxation": {"source": "a measured one from the Crystallography Open Database", "space_group": "Pnma", "cell": {"a": 13.19, "b": 4.57, "c": 13.74}, "sites": [["Cs", "4c", 0.012, 0.25, 0.173], ["Cs", "4c", 0.172, 0.25, 0.52], ["Ag", "4c", 0.252, 0.25, 0.803], ["Cl", "4c", 0.133, 0.25, 0.948], ["Cl", "4c", 0.277, 0.25, 0.209], ["Cl", "4c", 0.435, 0.25, 0.862]]}}, "notes_on_the_results": {"notes": ["Through its 4 Cl, Ag shares corners with 2 Ag (Ag–Cl–Ag 120°). That count leaves out Cs.", "The relaxed crystal is itself among the listed phases, one from the Materials Project, and the Materials Project or the COD lists a sample in its space group.", "No moments survive from a start with parallel spins.", "The band gap is direct, at Γ."]}, "run_times": {"relaxation_and_ground_state": ["r²SCAN+rVV10 single point, 2 runs (24 atoms): 15 s (12 k-points, spin-polarised) and 17 s (48 k-points) on 16 vCPUs (AMD EPYC).", "r²SCAN+rVV10 relaxation (24 atoms, 12 k-points, 4 steps): 17 s on 16 vCPUs (AMD EPYC).", "r²SCAN+rVV10 single point with band energies, 2 runs (24 atoms, 12 k-points): 12 s (bands at 5 k-points) and 33 s (bands at 54 k-points) on 16 vCPUs (AMD EPYC).", "Together these used 25 vCPU-minutes."]}}